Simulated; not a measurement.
{"formula": "KFeCl2F", "space_group": "P4/mmm", "property": "effective masses", "method": {"name": "r²SCAN+U without spin–orbit coupling or phonons, as the bare bands' conductivity masses, averaged over each edge's carriers at 300 K", "program": "The DFT code and BoltzTraP2 26.3.1"}, "notes": ["A carrier's mass is the harmonic mean over directions.", "The distance to the next band is the least at one k-point, among the states within 0.1 eV of the edge.", "The moments are held in their order, which a real crystal may have lost at 300 K. Another order, even of nearly the same energy, can halve or double a heavy mass.", "Values are capped at 50 mₑ. A heavier mass is only rough, and the interpolation's noise can make it far too light.", "These masses can depend strongly on the U, and with the same U two codes differed by a quarter in one of our tests. Real carriers in such a crystal may hop as small polarons, which are left out.", "The remaining notes are on the crystal's structure and ground state.", "In our tests on five chlorides and bromides, the gap in r²SCAN with a U was up to 1.5 eV too narrow. We have tested no fluoride, whose gap may be several eV too narrow.", "r²SCAN+U can choose the wrong magnetic order, or give one to a crystal that really has none."], "caution": "Some of these results are doubtful; see the notes after them.", "values": {"electron_mass_mₑ": 1.0, "electron_masses_by_direction_mₑ": {"in the ab plane": 0.87, "along c": 1.6}, "electron_density_of_states_mass_mₑ": 1.1, "effective_density_of_conduction_states_at_300_K_per_cm3": 2.7e+19, "distance_to_the_next_conduction_band_of_its_spin_eV": 0.34, "hole_mass_mₑ": 6.8, "hole_masses_by_direction_mₑ": {"in the ab plane": 4.6, "along c": "over 50"}, "hole_density_of_states_mass_mₑ": 12, "effective_density_of_valence_states_at_300_K_per_cm3": 1e+21, "distance_to_the_next_valence_band_of_its_spin_eV": 1.14}, "structure": {"cell": {"a": 5.097, "c": 3.967}, "sites": [["K", "1a", 0, 0, 0], ["Fe", "1d", 0.5, 0.5, 0.5], ["Cl", "2e", 0, 0.5, 0.5], ["F", "1c", 0.5, 0.5, 0]], "relaxed_in": "r²SCAN+U (U = 2.5 eV on Fe)", "starting_structure": "a calculated one from the Alexandria database"}, "ground_state": {"method": "r²SCAN+U", "program": "dft", "energy_above_hull_meV_per_atom": 0, "magnetic_order": "antiferromagnetic"}, "notes_on_the_results": {"notes": ["Holes: 4.56 mₑ in the ab plane and 2500 along c, with a harmonic mean of 6.84. Their density-of-states mass, with all bands and valleys, is 11.8 mₑ. At the edge's own wavevector, the next band of its spin lies 1.61 eV lower. Among the states within 0.1 eV of the edge, that vertical distance falls to about 1.14 eV.", "The magnetic cell is twice as large as the crystal's primitive cell. That folds the bands, so the next band can be the same one, brought from another wavevector."], "on_the_method": {"known_error": "We have no test on magnets or on bands as narrow as its holes', whose masses depend strongly on the functional and the U, and whose real carriers often hop as small polarons."}}, "run_times": {"this_property": ["r²SCAN+U single point with band energies, 5 runs (10 atoms, 192 k-points, spin-polarised): from 9 s (bands at 36 k-points) to 43 s (bands at 320 k-points) on 16 vCPUs, summing to 1.8 min.", "BoltzTraP2, band interpolation and Boltzmann transport (10 atoms, 8 bands, 239 irreducible k-points): 5 s on 4 vCPUs (AMD EPYC).", "Together these used 28 vCPU-minutes."]}}